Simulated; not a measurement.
{"formula": "Al", "space_group": "Fm-3m", "property": "relaxed structure and ground state", "method": {"name": "optB86b-vdW", "program": "VASP 6.6.1", "in_general": "The crystal is relaxed with density functional theory in VASP, a plane-wave PAW code, using optB86b-vdW, a nonlocal van der Waals functional, with spin. DFT starts from a learned potential's guess (PET-MAD or PET-OMat) where that lies near the starting structure, and from the starting structure too where the guess goes far. A few collinear magnetic orders are tried wherever a moment survives, and the relaxation keeps the starting symmetry unless such an order lowers it. All this is at 0 K, for perfectly ordered crystals, without zero-point energy, spin–orbit coupling or a Hubbard U. VASP gives the energies, forces and stresses, and our own optimiser moves the atoms and the cell, with the stress corrected for the finite cutoff."}, "structure": {"cell": {"a": 4.034}, "sites": [["Al", "4a", 0, 0, 0]], "relaxed_in": "optB86b-vdW", "starting_structure": "a measured one from the Crystallography Open Database", "before_relaxation": {"space_group": "Fm-3m", "cell": {"a": 4.05}, "sites": [["Al", "4a", 0, 0, 0]]}}, "values": {"volume_Å3_per_atom": 16.41, "density_g_per_cm3": 2.73, "formation_energy_eV_per_atom": 0.0, "band_gap_eV": 0.0, "magnetic_order": "none"}, "measured": ["Measured at 298 K: a = 4.050 Å (Straumanis, Journal of Applied Physics, 1949; COD 9012002). The relaxed volume is 1.2% smaller."], "notes_on_the_results": {"notes": ["Relaxed Al: space group Fm-3m, 1 atom in the primitive cell, 16.41 Å³ per atom, 2.73 g/cm³", "Neighbours: Al has 12 Al at 2.85 Å [cuboctahedron].", "Formation energy: 0.000 eV per atom, from fcc Al (space group Fm-3m).", "Magnetism: no moments survive from a start with parallel spins.", "Band gap (optB86b-vdW): none, so it is a metal. The density of states at the Fermi level, averaged over about 0.1 eV, is 0.39 per eV per atom."]}, "run_times": {"this_calculation": ["VASP, optB86b-vdW single point (1 atom, 7×7×7 k-mesh, spin-polarised, light settings): 7 s on 16 vCPUs (Intel Xeon).", "The learned potential PET-OMat, finite-difference Hessian to precondition DFT's relaxation, 2 runs (1 atom): 9 to 10 s each on 4 vCPUs (AMD EPYC).", "VASP, optB86b-vdW relaxation, 2 runs (1 atom, 3 steps): 23 s (19×19×19 k-mesh) and 25 s (14×14×14 k-mesh) on 16 vCPUs (AMD EPYC).", "VASP, optB86b-vdW single point with band energies (1 atom, 14×14×14 k-mesh, bands at 199 k-points): 14 s on 16 vCPUs (AMD EPYC).", "Together these used 20 vCPU-minutes."]}}